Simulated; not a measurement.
{"formula": "V2Ru5GaB2", "space_group": "P4/mbm", "property": "electric field gradients and quadrupole couplings", "method": {"name": "r²SCAN", "program": "dft", "known_error": "In our tests on 74 crystals, none a known magnet or with a U, 83 quadrupole couplings lay typically 10% from the measured ones, but small ones can be far off, and in four salts with nearly degenerate d orbitals Fe's Mössbauer splittings were mostly 1.6 to 3 times too large."}, "notes": ["The gradients are for atoms at rest. Vzz is the tensor's principal value of largest size. A coupling is the size of eQVzz/h, for the isotope's tabulated quadrupole moment Q (Stone, IAEA, INDC(NDS)-0833, 2021). A site's number counts its element's sites in the structure's order.", "The gradients are those of the magnetic state, whose order, uneven filling of the orbitals or slight distortion can give a site a gradient or an asymmetry that the structure's symmetry forbids. Where it makes a site's atoms differ, the largest is given. An NQR line leaves out the hyperfine field of that order, which would split it.", "The remaining notes are on the crystal's structure and ground state.", "r²SCAN can give a metal moments that are too large, or that the real one lacks, and can choose the wrong order."], "caution": "Some of these results are doubtful; see the notes after them.", "structure": {"cell": {"a": 9.11, "c": 2.916}, "sites": [["V", "4g", 0.176, 0.676, 0], ["Ru", "2c", 0, 0.5, 0.5], ["Ru", "8j", 0.073, 0.2132, 0.5], ["Ga", "2a", 0, 0, 0], ["B", "4g", 0.374, 0.874, 0]], "relaxed_in": "r²SCAN", "starting_structure": "a calculated one from the Alexandria database"}, "values": {"sites": {"V": {"Vzz_1e21_V_per_m2": 2.83, "asymmetry": 0.34, "isotope": "51V", "quadrupole_coupling_size_MHz": 3.55, "highest_NQR_line_MHz": 0.753}, "Ru1": {"Vzz_1e21_V_per_m2": -4.08, "asymmetry": 0.16, "isotope": "101Ru", "quadrupole_coupling_size_MHz": 45.4, "highest_NQR_line_MHz": 13.5}, "Ru2": {"Vzz_1e21_V_per_m2": 2.68, "asymmetry": 0.82, "isotope": "101Ru", "quadrupole_coupling_size_MHz": 29.8, "highest_NQR_line_MHz": 8.12}, "Ga": {"Vzz_1e21_V_per_m2": 2.56, "asymmetry": 0.0, "Vzz_axis": "along c", "isotope": "69Ga", "quadrupole_coupling_size_MHz": 10.6, "highest_NQR_line_MHz": 5.3}, "B": {"Vzz_1e21_V_per_m2": 0.27, "asymmetry": 0.3, "isotope": "11B", "quadrupole_coupling_size_MHz": 0.267, "highest_NQR_line_MHz": 0.135}}}, "ground_state": {"method": "r²SCAN", "program": "dft", "energy_above_hull_meV_per_atom": 65, "magnetic_order": "antiferromagnetic", "kind_of_order_is_decided_in_this_method": false}, "notes_on_the_results": {"notes": ["By Löwdin's projections, Ga's p orbital along the axis of Vzz holds 0.73 electrons, and the two across it 0.86 each on average. These counts move charge from anions to cations, so they compare only between sites with like neighbours, and to about 0.03 electron. In our tests an imbalance of under 0.2 electron followed the gradient poorly.", "At V, Ru1, Ru2 and B, a coarser mesh of k-points may change the gradient by up to a quarter, or by 0.04 × 10²¹ V/m² where it is small.", "Where the asymmetry is near 1, Vzz's sign and axis say little.", "The remaining notes are on the crystal's structure and ground state.", "The magnetic order is undecided, since the lowest states are too close to rank with confidence."]}, "run_times": {"this_property": ["r²SCAN single point with electric field gradients, 2 runs (40 atoms, spin-polarised): 59 s (112 k-points) and 83 s (198 k-points) on 16 vCPUs (Intel Xeon).", "r²SCAN single point (40 atoms, 176 k-points, spin-polarised): 2.6 min on 16 vCPUs (Intel Xeon).", "Together these used 79 vCPU-minutes."]}}